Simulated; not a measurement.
{"formula": "BaAu2P4", "space_group": "Fddd", "property": "point defect", "of": {"defect": "S on P's site"}, "method": {"name": "r²SCAN supercell at one k-point, searched from several starting structures in PBEsol, corrected for its size, and set against HSE06's band edges", "program": "VASP 6.6.1, with our DFT code for the band edges and the permittivity, and pydefect 0.10.1 for the correction", "known_error": "Twenty donors' levels were 0.15 eV from measured ones on average, but the seven deeper than 0.1 eV were 0.4 off and the worst 1.4; formation energies were 0.5 eV off for Schottky and Frenkel pairs, nearly all in halides, and a like calculation of neutral oxygen vacancies was 0.8 eV off."}, "notes": ["Charges from +1 to −1 were calculated, in a supercell of 56 atoms whose images lie 11.1 Å apart. There, at one mean-value k-point, away from Γ, VASP relaxed eight defect structures with PBEsol, and then, with r²SCAN, the best at each charge that the defect held. A relaxation stops, often at its first step in the second functional, once it is predicted to gain under 4 meV more in the first or 8 meV in the second, and that gain is counted. One that runs out of steps may have up to 50 meV left. The size correction (after Kumagai and Oba) uses a static permittivity of 14 to 24 by axis.", "Only the nearest neighbours are listed, so longer bonds may be left out."], "caution": "The crystal's structure or ground state is in some doubt; see the notes after the results.", "structure": {"origin_choice": 2, "cell": {"a": 6.456, "b": 9.061, "c": 22.313}, "sites": [["Ba", "8a", 0.125, 0.125, 0.125], ["Au", "16g", 0.125, 0.125, 0.2892], ["P", "32h", 0.0638, 0.0116, 0.546]], "relaxed_in": "r²SCAN", "starting_structure": "a measured one from the Crystallography Open Database"}, "values": {"host_band_gap_eV": 0.69, "stable_charges": [1, 0], "transition_levels": [{"charges": "+1/0", "above_valence_band_eV": 0.67, "below_conduction_band_eV": 0.01, "kind": "shallow donor"}], "formation_energy_with_fermi_level_at_valence_band_top_eV": {"+1": 1.57, "0": 2.25, "-1": 3.19}, "formation_energy_with_fermi_level_in_mid_gap_eV": 1.92, "growth_for_these_energies": {"favours_the_defect": "most", "chemical_potentials_from_elements_at_0_K_eV": {"S": -1.67, "P": -0.08}, "in_equilibrium_with": ["solid Au₂P₃ from the Materials Project", "solid BaS from the Materials Project"]}}, "ground_state": {"method": "r²SCAN", "program": "our DFT code", "energy_above_hull_meV_per_atom": 0, "magnetic_order": "none"}, "notes_on_the_results": {"notes": ["Aligned by the mean electrostatic potential, HSE06's valence-band top lies 0.24 eV below r²SCAN's, and its conduction-band bottom 0.01 eV below r²SCAN's, whose gap is 0.46 eV with the supercell's settings. These values leave out spin–orbit coupling, which widens the ground state's gap by 0.05 eV. Unless it is said below, a deep level stays put while those edges move, so its depth changes by that edge's shift.", "The level (+1/0) is shallow: no deeper state of its electron was found by a search that began in PBEsol, and a hydrogen-like model with a calculated band mass of 0.33 free-electron masses binds it by roughly 0.012 eV. No negative state was found to be stable in the gap (though the crossing (+1/−1) lies only 0.12 eV inside the conduction band).", "At a charge of +1, it has 2 P at 2.15 to 2.22 Å and 1 Au at 2.37 Å, where P had 2 P at 2.21 Å and 1 Au at 2.36 Å.", "At a charge of −1 it or the atoms near it can rearrange, but the best such structure that was found misses being stable by 0.26 eV where it comes nearest: it has 1 P at 2.14 Å and 1 Au at 2.34 Å, where P had 2 P at 2.21 Å and 1 Au at 2.36 Å (of which 1 P is now 3.15 Å away), and lies 0.5 Å off the site.", "The remaining notes are on the crystal's structure and ground state.", "In r²SCAN, a gap as narrow as this crystal's is often half the real one, or less."]}, "run_times": {"this_property": ["Our DFT code, r²SCAN single point (14 atoms, 32 k-points): 8 s on 4 vCPUs (AMD EPYC).", "Our DFT code, HSE06 single point with band energies (14 atoms, 63 k-points, bands at 5 k-points): 3.9 min on 16 vCPUs (AMD EPYC).", "Our DFT code, r²SCAN single point with band energies (14 atoms, 72 k-points, bands at 4 k-points): 14 s on 4 vCPUs (AMD EPYC).", "Our DFT code, r²SCAN DFPT Γ-point phonons, permittivity and Born charges with their ground state (14 atoms, 96 k-points, 280-point k-mesh for the density and further k-points of its own for the field's response): 2.0 min on 16 vCPUs (AMD EPYC).", "Our DFT code, r²SCAN DFPT Γ-point phonons with their ground state (14 atoms, 297 k-points): 1.8 min on 16 vCPUs (AMD EPYC).", "pydefect, finite-size charge corrections, 10 runs: 2 to 3 s each on 4 vCPUs (AMD EPYC), summing to 26 s.", "Its runs, timed or not, include those on the perfect crystal, and any on an element, but not those behind its hull of competing phases."]}}